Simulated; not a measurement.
{"formula": "Ce2Ir3Ge5", "space_group": "Ibam", "property": "magnetic ground state among collinear orders", "method": {"name": "r²SCAN", "program": "dft", "known_error": "On compounds of Ce, Yb and the actinides in our tests, it told rightly whether a magnet has a net moment or is an antiferromagnet in 29 of 41, and gave moments to 30 of 43 that have no magnetic order. Its competing phases and elements may have used any of our builds. Put on one zero, their energies agreed within 0.13 meV per atom in nine of ten, but about one magnetic run in fifty ended in another state."}, "notes": ["The moments are spins alone, and a site's is that within a sphere whose radius is about 0.4 of its atom's shortest bond.", "The values with spin–orbit coupling rest on a further run, with no atom moved and the spins started along c. All the others leave it out. A small change in Ce's spin doesn't show that the coupling matters little.", "r²SCAN leaves the 4f electron of trivalent Ce at the Fermi level, which can make an insulator a metal. A partly filled 4f shell has several states in r²SCAN, and a calculation can end in one that is up to 0.1 eV per atom above the lowest.", "r²SCAN can give a metal moments that are too large, or that the real one lacks, and can choose the wrong order.", "The moment on Ce is the spin alone, without the orbital moment, which opposes the spin and is usually larger."], "caution": "Some of these results are doubtful; see the notes after them.", "structure": {"cell": {"a": 10.221, "b": 11.893, "c": 6.093}, "sites": [["Ce", "8j", 0.2295, 0.3677, 0], ["Ir", "4a", 0, 0, 0.25], ["Ir", "8j", 0.1109, 0.6411, 0], ["Ge", "4b", 0.5, 0, 0.25], ["Ge", "8g", 0, 0.2259, 0.25], ["Ge", "8j", 0.158, 0.1011, 0]], "relaxed_in": "r²SCAN", "starting_structure": "a calculated one from the Materials Project"}, "values": {"magnetic_order": "antiferromagnetic", "kind_of_order_is_decided_in_this_method": false, "net_moment_μB_per_formula_unit": 0.0, "site_moments_μB": {"Ce": [0.84, -0.84]}, "with_spin_orbit": {"sizes_of_spin_moments_μB": {"Ce": 0.82}}, "without_it_on_the_same_k_points": {"sizes_of_spin_moments_μB": {"Ce": 0.84}}, "list_of_orders": [{"order": "the ground state's order (spins opposed in all of the Ce–Ce pairs at 4.16 Å, none at 4.38 Å and all at 5.59 Å)", "energy_meV_per_magnetic_atom": -6.7}, {"order": "spins opposed in none of the Ce–Ce pairs at 4.16 Å, all at 4.38 Å and none at 5.59 Å", "energy_meV_per_magnetic_atom": -3.4}, {"order": "spins opposed in half of the Ce–Ce pairs at 4.16 Å, half at 4.38 Å and half at 5.59 Å", "energy_meV_per_magnetic_atom": -2.7}, {"order": "spins opposed in all of the Ce–Ce pairs at 4.16 Å, all at 4.38 Å and none at 5.59 Å", "energy_meV_per_magnetic_atom": -2.3}, {"order": "parallel spins", "energy_meV_per_magnetic_atom": 0}]}, "measured": ["The measured magnetic order is antiferromagnetic, down to 1.5 K, by magnetic susceptibility and heat capacity, on a polycrystal (Singh and Ramakrishnan, Physical Review B, 2004).", "A real order can be non-collinear, or repeat over a longer distance than any of the few arrangements that are calculated."], "ground_state": {"method": "r²SCAN", "program": "dft", "energy_above_hull_meV_per_atom": 0}, "notes_on_the_results": {"notes": ["By their coarse meshes of k-points, the list's energies can be several meV off.", "The magnetic order is undecided, since the lowest states are too close to rank with confidence. One of them has a net moment of 0.9 μB per formula unit, and the values are for another. Spins are opposed in all of the Ce–Ce pairs at 4.16 Å and in none at 4.38 Å. The spins form (110) layers 1.5 to 2.1 Å apart, two up and two down.", "This is the lowest state found from 11 collinear starts. The list's distances and energies, per Ce, are from rougher runs with fewer k-points, on the structure relaxed from parallel spins. With the full k-points, and relaxed only where that promised a gain, this state lies 6.9 meV per Ce below parallel spins. Relaxing this order promised next to no gain, so its structure is the one to which the parallel start relaxed. The list leaves out further states, from −2.0 up."]}}